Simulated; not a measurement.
{"material": "amorphous Sn₀.₉La₀.₁O₁.₉₅ on SiGe", "family": "amorphous insulators on silicon, germanium and other cubic channels", "design": {"channel": "SiGe", "host": "Sn", "guest": "La", "share": 0.1, "nitrogen": 0}, "what": "one periodic stack of amorphous Sn₀.₉La₀.₁O₁.₉₅ and SiGe(001), with two interfaces", "formula": "La4Sn38Ge44O98Si44", "method": "A stack is periodic, with two abrupt interfaces on SiGe(001), and has no native oxide, interlayer, hydrogen or fixed charge. The insulator has just enough extra anions to take the electrons of the faces' cut bonds. The channel is an unstrained, ordered cell of eight atoms, and not a random alloy. The insulator was melted and quenched between the faces by the learned potential PET-MAD, with every mass set to 25 u, under restraints that keep the channel whole, its back bonds free of anions, the anions apart and the film unpolarised. Then r²SCAN relaxed it for up to about eight steps at one k-point, with the channel's inner planes held, and lined up the two sides by the potentials at their atoms. The insulator's edges are medians over 6 cells of the glass alone, which PET-MAD quenched and r²SCAN relaxed. They are from PBE0 with 1/ε∞ of exact exchange, in one snapshot of PET-MAD's zero-point and 300 K vibrations. The channel's edges are HSE06's at r²SCAN's lattice, with the valence edge raised as spin–orbit coupling raises r²SCAN's. The code is our DFT code, but for the channel's lattice and spin–orbit shift and the glass's ε∞, which are VASP's.", "check_against_measurements": {"summary": "This method failed its check, against internal photoemission from one group on 12 channels and photoemission from seven groups on silicon. Between channels, a change in the insulator's conduction edge over the channel's valence edge was 0.68 eV off (root mean square), where 0.5 was allowed and predicting no change gives 0.70. A change of insulator was 0.69 eV off for electrons, against 0.64, and 0.87 for holes, against 0.92. Without silica, both were about twice as far off as predicting no change. Against internal photoemission, the conduction edges of insulators other than silica lay 0.5 eV too low on silicon, on average, and 0.5 eV too high on germanium. Barriers for holes were 0.7 eV too high on average, and Al₂O₃'s and HfO₂'s on silicon 0.9 to 2.3 eV too high. Nine of the alloy channels weren't compared, SiGe among them. The channel's gap, which the barrier for electrons subtracts, is unchecked, as are the density, the permittivity and the bonds.", "properties": {}}, "caveats": ["The potential feels no long-range field, and it sets where the ions near the interface end up, and so the interface's dipole. Melting eight pairs again in r²SCAN moved their mean barriers by up to 0.7 eV, and the standard errors leave that out.", "A stack has a gap if r²SCAN gives it over 0.3 eV at its one k-point. The others are averaged in, and the mean is unsound if they are the majority.", "By our own rule, a cell is partly crystallised if its cations' strongest Bragg peak is over half a perfect crystal's. Glassy ones have 0.15 to 0.4 of it, and some lie between.", "The hybrid's gaps of these glasses can miss those of real films by about 2 eV either way. Silica's is 9.9 eV against a measured 8.9 (Afanas'ev and Stesmans, 2000)."], "this_stack": {"electron_barrier_ev": -0.618, "hole_barrier_ev": 3.098, "r2scan_gap_at_one_k_point_ev": 0.082}, "mean_of_all_stacks": {"electron_barrier_ev": -0.892, "hole_barrier_ev": 3.372, "percent_with_a_gap": 50.0}, "partly_crystallised": false, "strongest_bragg_peak_of_the_cations": 0.214, "mean_atom_of_the_channel_faces": {"bonds_to_insulator_anions": 2.25, "bonds_to_insulator_cations": 0.0, "bonds_along_the_face": 0.0, "share_with_under_four_bonds": 0.0}, "largest_force_left_ev_angstrom": 0.115, "quench_ps": 13.8, "structure_from_learned_potential": {"lattice_angstrom": [[11.106, 0.0, 0.0], [0.0, 11.106, 0.0], [0.0, 0.0, 31.763]], "sites_fractional": [["Si", 0.9835, 0.9627, 0.4432], ["Ge", 0.2747, 0.2704, 0.4384], ["Si", 0.0267, 0.5107, 0.4366], ["Ge", 0.2262, 0.7265, 0.4342], ["Si", 0.5076, 0.0213, 0.4398], ["Ge", 0.7393, 0.2154, 0.4381], ["Si", 0.4627, 0.5039, 0.4468], ["Ge", 0.7527, 0.772, 0.4434], ["Si", 0.1276, 0.3757, 0.3926], ["Ge", 0.3793, 0.1262, 0.3931], ["Si", 0.1121, 0.8704, 0.3934], ["Ge", 0.375, 0.6207, 0.3927], ["Si", 0.6418, 0.3661, 0.3933], ["Ge", 0.8903, 0.1106, 0.3968], ["Si", 0.6139, 0.8777, 0.3961], ["Ge", 0.877, 0.6259, 0.3986], ["Si", 0.003, 0.2466, 0.3517], ["Ge", 0.2445, 0.9994, 0.3517], ["Si", 0.9973, 0.7451, 0.35], ["Ge", 0.248, 0.499, 0.3484], ["Si", 0.5035, 0.2512, 0.35], ["Ge", 0.7466, 0.9991, 0.3517], ["Si", 0.5023, 0.7488, 0.3512], ["Ge", 0.7539, 0.5026, 0.3505], ["Si", 0.1223, 0.125, 0.3059], ["Ge", 0.3778, 0.375, 0.3059], ["Si", 0.1223, 0.625, 0.3059], ["Ge", 0.3778, 0.875, 0.3059], ["Si", 0.6223, 0.125, 0.3059], ["Ge", 0.8778, 0.375, 0.3059], ["Si", 0.6223, 0.625, 0.3059], ["Ge", 0.8778, 0.875, 0.3059], ["Si", 0.0027, 0.0, 0.2622], ["Ge", 0.2472, 0.25, 0.2622], ["Si", 0.0027, 0.5, 0.2622], ["Ge", 0.2472, 0.75, 0.2622], ["Si", 0.5027, 0.0, 0.2622], ["Ge", 0.7472, 0.25, 0.2622], ["Si", 0.5027, 0.5, 0.2622], ["Ge", 0.7472, 0.75, 0.2622], ["Si", 0.1223, 0.375, 0.2185], ["Ge", 0.3778, 0.125, 0.2185], ["Si", 0.1223, 0.875, 0.2185], ["Ge", 0.3778, 0.625, 0.2185], ["Si", 0.6223, 0.375, 0.2185], ["Ge", 0.8778, 0.125, 0.2185], ["Si", 0.6223, 0.875, 0.2185], ["Ge", 0.8778, 0.625, 0.2185], ["Si", 0.0027, 0.25, 0.1748], ["Ge", 0.2472, 0.0, 0.1748], ["Si", 0.0027, 0.75, 0.1748], ["Ge", 0.2472, 0.5, 0.1748], ["Si", 0.5027, 0.25, 0.1748], ["Ge", 0.7472, 0.0, 0.1748], ["Si", 0.5027, 0.75, 0.1748], ["Ge", 0.7472, 0.5, 0.1748], ["Si", 0.1223, 0.125, 0.1311], ["Ge", 0.3778, 0.375, 0.1311], ["Si", 0.1223, 0.625, 0.1311], ["Ge", 0.3778, 0.875, 0.1311], ["Si", 0.6223, 0.125, 0.1311], ["Ge", 0.8778, 0.375, 0.1311], ["Si", 0.6223, 0.625, 0.1311], ["Ge", 0.8778, 0.875, 0.1311], ["Si", 0.002, 0.0026, 0.0886], ["Ge", 0.2432, 0.2525, 0.0856], ["Si", 0.0078, 0.4993, 0.0861], ["Ge", 0.2553, 0.7463, 0.0881], ["Si", 0.5033, 0.0034, 0.086], ["Ge", 0.7513, 0.2403, 0.0853], ["Si", 0.5045, 0.498, 0.0853], ["Ge", 0.7423, 0.7554, 0.0849], ["Si", 0.1141, 0.3725, 0.0384], ["Ge", 0.3945, 0.1493, 0.0437], ["Si", 0.1339, 0.8848, 0.0492], ["Ge", 0.3929, 0.6347, 0.0412], ["Si", 0.6066, 0.352, 0.042], ["Ge", 0.9056, 0.1376, 0.0408], ["Si", 0.6273, 0.8872, 0.0383], ["Ge", 0.8703, 0.6185, 0.044], ["Si", 0.9922, 0.3327, 0.9749], ["Ge", 0.2616, 0.0142, 0.0031], ["Si", 0.0669, 0.763, 0.9959], ["Ge", 0.2456, 0.5182, 0.0012], ["Si", 0.5711, 0.2409, 0.9763], ["Ge", 0.7666, 0.0193, 0.9944], ["Si", 0.4812, 0.7884, 0.9942], ["Ge", 0.7566, 0.4666, 0.0049], ["O", 0.3991, 0.9271, 0.5695], ["Sn", 0.0968, 0.0732, 0.7382], ["Sn", 0.6053, 0.3064, 0.5823], ["Sn", 0.7189, 0.8563, 0.897], ["O", 0.0748, 0.9234, 0.7062], ["O", 0.4044, 0.7457, 0.8265], ["O", 0.4385, 0.6515, 0.6561], ["O", 0.0725, 0.644, 0.7841], ["Sn", 0.3854, 0.3964, 0.7731], ["Sn", 0.8661, 0.3803, 0.5173], ["O", 0.6349, 0.1408, 0.6039], ["O", 0.7736, 0.3646, 0.5763], ["O", 0.8505, 0.3431, 0.9884], ["O", 0.9037, 0.7579, 0.8497], ["O", 0.3896, 0.294, 0.8242], ["Sn", 0.4578, 0.5277, 0.609], ["O", 0.7295, 0.199, 0.7959], ["O", 0.4827, 0.5858, 0.4878], ["O", 0.2796, 0.4866, 0.9475], ["O", 0.7323, 0.6751, 0.7814], ["O", 0.0412, 0.9823, 0.8843], ["O", 0.682, 0.1476, 0.9732], ["O", 0.9712, 0.413, 0.4675], ["O", 0.9805, 0.4541, 0.7434], ["O", 0.7364, 0.5527, 0.9564], ["O", 0.4861, 0.7454, 0.7437], ["Sn", 0.3923, 0.9107, 0.7429], ["O", 0.4327, 0.4561, 0.7129], ["O", 0.3857, 0.1141, 0.8764], ["La", 0.3975, 0.3296, 0.8993], ["O", 0.1103, 0.7607, 0.6552], ["O", 0.1895, 0.3194, 0.8976], ["Sn", 0.4112, 0.005, 0.9245], ["O", 0.1666, 0.1554, 0.8361], ["Sn", 0.566, 0.3316, 0.6948], ["O", 0.0294, 0.2296, 0.7269], ["Sn", 0.6673, 0.4788, 0.9018], ["O", 0.2655, 0.6095, 0.8722], ["O", 0.7869, 0.5401, 0.5116], ["O", 0.1541, 0.6493, 0.9926], ["O", 0.3481, 0.8829, 0.6644], ["O", 0.957, 0.3991, 0.664], ["O", 0.3265, 0.5675, 0.7765], ["O", 0.2527, 0.4634, 0.5233], ["O", 0.7666, 0.2549, 0.4909], ["O", 0.8371, 0.4451, 0.805], ["Sn", 0.0302, 0.7623, 0.597], ["Sn", 0.8721, 0.6738, 0.9267], ["O", 0.4512, 0.2027, 0.6628], ["O", 0.0816, 0.8586, 0.9584], ["O", 0.6066, 0.7303, 0.8632], ["Sn", 0.8515, 0.501, 0.7021], ["O", 0.1311, 0.7648, 0.5442], ["O", 0.0532, 0.6676, 0.9095], ["O", 0.4547, 0.1756, 0.9544], ["O", 0.5193, 0.0017, 0.7127], ["La", 0.7555, 0.1507, 0.8888], ["O", 0.4362, 0.9929, 0.4829], ["Sn", 0.4392, 0.8065, 0.614], ["O", 0.1252, 0.6081, 0.4566], ["O", 0.6985, 0.7926, 0.6885], ["O", 0.6696, 0.1712, 0.6976], ["O", 0.5968, 0.6861, 0.5893], ["Sn", 0.1366, 0.4975, 0.9033], ["Sn", 0.1388, 0.8341, 0.8999], ["O", 0.2568, 0.1713, 0.5766], ["Sn", 0.9233, 0.5942, 0.824], ["Sn", 0.3255, 0.3049, 0.5384], ["Sn", 0.6771, 0.372, 0.7951], ["Sn", 0.231, 0.6826, 0.8127], ["La", 0.2211, 0.9787, 0.5287], ["O", 0.3743, 0.3684, 0.5979], ["O", 0.5993, 0.3458, 0.9414], ["O", 0.9914, 0.0656, 0.7898], ["La", 0.0056, 0.2943, 0.8035], ["O", 0.1091, 0.9377, 0.5959], ["O", 0.7965, 0.5649, 0.6421], ["O", 0.3236, 0.8449, 0.9039], ["O", 0.9263, 0.7093, 0.9969], ["O", 0.0227, 0.2039, 0.9541], ["Sn", 0.1767, 0.9338, 0.6531], ["O", 0.1472, 0.831, 0.8359], ["O", 0.594, 0.4634, 0.4289], ["O", 0.9043, 0.6753, 0.7101], ["O", 0.3866, 0.381, 0.4542], ["O", 0.3929, 0.909, 0.9844], ["O", 0.0669, 0.0057, 0.4806], ["Sn", 0.5609, 0.681, 0.8004], ["Sn", 0.7316, 0.7385, 0.6314], ["Sn", 0.9215, 0.4524, 0.6058], ["O", 0.8709, 0.8781, 0.4564], ["O", 0.2552, 0.7799, 0.7445], ["O", 0.5794, 0.9717, 0.906], ["Sn", 0.631, 0.6106, 0.5248], ["O", 0.5501, 0.4711, 0.5569], ["O", 0.2878, 0.7632, 0.4843], ["Sn", 0.1163, 0.3901, 0.7089], ["O", 0.5924, 0.9005, 0.6269], ["O", 0.2402, 0.051, 0.9473], ["O", 0.1804, 0.5787, 0.7054], ["O", 0.938, 0.2154, 0.87], ["Sn", 0.0945, 0.1598, 0.8965], ["O", 0.9499, 0.836, 0.7665], ["O", 0.5442, 0.497, 0.7973], ["O", 0.2003, 0.1044, 0.6712], ["O", 0.6753, 0.758, 0.4921], ["O", 0.4943, 0.2249, 0.5393], ["O", 0.2215, 0.3338, 0.7587], ["O", 0.0124, 0.4533, 0.9469], ["Sn", 0.3554, 0.6269, 0.7146], ["O", 0.6219, 0.1086, 0.4499], ["Sn", 0.2874, 0.2293, 0.6355], ["O", 0.9974, 0.3613, 0.5584], ["Sn", 0.4333, 0.698, 0.8906], ["O", 0.821, 0.5532, 0.8807], ["Sn", 0.9586, 0.9199, 0.8252], ["O", 0.2117, 0.3707, 0.6585], ["O", 0.4972, 0.5278, 0.8926], ["O", 0.8591, 0.8127, 0.5987], ["Sn", 0.3321, 0.1214, 0.8167], ["O", 0.6567, 0.3419, 0.8604], ["O", 0.5826, 0.4099, 0.6377], ["O", 0.8065, 0.9713, 0.9432], ["O", 0.7961, 0.9705, 0.8544], ["O", 0.359, 0.661, 0.5787], ["Sn", 0.5766, 0.0624, 0.6561], ["Sn", 0.2437, 0.636, 0.528], ["O", 0.0538, 0.4819, 0.8465], ["Sn", 0.6258, 0.0943, 0.7583], ["O", 0.2509, 0.212, 0.49], ["Sn", 0.0743, 0.7306, 0.724], ["O", 0.473, 0.0215, 0.7917], ["O", 0.7042, 0.4217, 0.7261], ["O", 0.5289, 0.2756, 0.7559], ["O", 0.0238, 0.5878, 0.5897], ["Sn", 0.7888, 0.8027, 0.7412], ["O", 0.7171, 0.9458, 0.7669], ["Sn", 0.5569, 0.0197, 0.539], ["O", 0.2641, 0.04, 0.7612], ["O", 0.5132, 0.733, 0.9485]]}, "structure_after_r2scan": {"lattice_angstrom": [[11.106, 0.0, 0.0], [0.0, 11.106, 0.0], [0.0, 0.0, 31.763]], "sites_fractional": [["Si", 0.9809, 0.9626, 0.441], ["Ge", 0.2694, 0.2711, 0.4379], ["Si", 0.0195, 0.5116, 0.437], ["Ge", 0.2212, 0.7263, 0.4338], ["Si", 0.5075, 0.0238, 0.4368], ["Ge", 0.7358, 0.2196, 0.4358], ["Si", 0.4593, 0.5019, 0.4481], ["Ge", 0.7542, 0.771, 0.4409], ["Si", 0.123, 0.3759, 0.3936], ["Ge", 0.3752, 0.1293, 0.3921], ["Si", 0.1114, 0.87, 0.3929], ["Ge", 0.3733, 0.6209, 0.394], ["Si", 0.6383, 0.3683, 0.3929], ["Ge", 0.8888, 0.1133, 0.3967], ["Si", 0.6129, 0.876, 0.3956], ["Ge", 0.8761, 0.6269, 0.3971], ["Si", 0.002, 0.2465, 0.3512], ["Ge", 0.2437, 0.9983, 0.3509], ["Si", 0.9973, 0.7452, 0.3492], ["Ge", 0.2467, 0.4978, 0.349], ["Si", 0.5035, 0.2526, 0.3496], ["Ge", 0.7464, 0.9986, 0.3515], ["Si", 0.5008, 0.7476, 0.351], ["Ge", 0.7522, 0.5018, 0.35], ["Si", 0.1223, 0.125, 0.3059], ["Ge", 0.3778, 0.375, 0.3059], ["Si", 0.1223, 0.625, 0.3059], ["Ge", 0.3778, 0.875, 0.3059], ["Si", 0.6223, 0.125, 0.3059], ["Ge", 0.8778, 0.375, 0.3059], ["Si", 0.6223, 0.625, 0.3059], ["Ge", 0.8778, 0.875, 0.3059], ["Si", 0.0027, 0.0, 0.2622], ["Ge", 0.2472, 0.25, 0.2622], ["Si", 0.0027, 0.5, 0.2622], ["Ge", 0.2472, 0.75, 0.2622], ["Si", 0.5027, 0.0, 0.2622], ["Ge", 0.7472, 0.25, 0.2622], ["Si", 0.5027, 0.5, 0.2622], ["Ge", 0.7472, 0.75, 0.2622], ["Si", 0.1223, 0.375, 0.2185], ["Ge", 0.3778, 0.125, 0.2185], ["Si", 0.1223, 0.875, 0.2185], ["Ge", 0.3778, 0.625, 0.2185], ["Si", 0.6223, 0.375, 0.2185], ["Ge", 0.8778, 0.125, 0.2185], ["Si", 0.6223, 0.875, 0.2185], ["Ge", 0.8778, 0.625, 0.2185], ["Si", 0.0027, 0.25, 0.1748], ["Ge", 0.2472, 0.0, 0.1748], ["Si", 0.0027, 0.75, 0.1748], ["Ge", 0.2472, 0.5, 0.1748], ["Si", 0.5027, 0.25, 0.1748], ["Ge", 0.7472, 0.0, 0.1748], ["Si", 0.5027, 0.75, 0.1748], ["Ge", 0.7472, 0.5, 0.1748], ["Si", 0.1223, 0.125, 0.1311], ["Ge", 0.3778, 0.375, 0.1311], ["Si", 0.1223, 0.625, 0.1311], ["Ge", 0.3778, 0.875, 0.1311], ["Si", 0.6223, 0.125, 0.1311], ["Ge", 0.8778, 0.375, 0.1311], ["Si", 0.6223, 0.625, 0.1311], ["Ge", 0.8778, 0.875, 0.1311], ["Si", 0.998, 0.0046, 0.0887], ["Ge", 0.2381, 0.2596, 0.0861], ["Si", 0.0045, 0.5015, 0.0863], ["Ge", 0.2559, 0.7449, 0.0886], ["Si", 0.5069, 0.0012, 0.0865], ["Ge", 0.7519, 0.2388, 0.085], ["Si", 0.5027, 0.499, 0.0857], ["Ge", 0.7415, 0.7564, 0.0858], ["Si", 0.1086, 0.377, 0.0381], ["Ge", 0.379, 0.1365, 0.0479], ["Si", 0.1249, 0.8765, 0.0517], ["Ge", 0.3927, 0.6351, 0.0408], ["Si", 0.6047, 0.3532, 0.0431], ["Ge", 0.9097, 0.1424, 0.039], ["Si", 0.6289, 0.886, 0.0381], ["Ge", 0.8636, 0.6173, 0.0448], ["Si", 0.9852, 0.3362, 0.9765], ["Ge", 0.2567, 0.9993, 0.0075], ["Si", 0.0571, 0.7638, 0.9961], ["Ge", 0.2379, 0.5247, 0.0039], ["Si", 0.5644, 0.2446, 0.9778], ["Ge", 0.7629, 0.0226, 0.9961], ["Si", 0.4819, 0.7891, 0.9955], ["Ge", 0.7517, 0.4676, 0.0052], ["O", 0.4041, 0.9219, 0.5594], ["Sn", 0.0844, 0.078, 0.7374], ["Sn", 0.5859, 0.3007, 0.5845], ["Sn", 0.7019, 0.8675, 0.8986], ["O", 0.0577, 0.9281, 0.705], ["O", 0.3873, 0.7444, 0.828], ["O", 0.4187, 0.6594, 0.6538], ["O", 0.0465, 0.6611, 0.7802], ["Sn", 0.3624, 0.4048, 0.7741], ["Sn", 0.8544, 0.3736, 0.5192], ["O", 0.5656, 0.1325, 0.6068], ["O", 0.7602, 0.3312, 0.5796], ["O", 0.8413, 0.3427, 0.9878], ["O", 0.8886, 0.7675, 0.8515], ["O", 0.3667, 0.3089, 0.8271], ["Sn", 0.4357, 0.5254, 0.6103], ["O", 0.7076, 0.1996, 0.7957], ["O", 0.4812, 0.5808, 0.4898], ["O", 0.2673, 0.4804, 0.9508], ["O", 0.7302, 0.6745, 0.7848], ["O", 0.0337, 0.9961, 0.8827], ["O", 0.6697, 0.1462, 0.9759], ["O", 0.9503, 0.4272, 0.4694], ["O", 0.9545, 0.461, 0.7424], ["O", 0.7291, 0.5528, 0.9566], ["O", 0.4729, 0.741, 0.748], ["Sn", 0.3755, 0.9022, 0.7607], ["O", 0.414, 0.4624, 0.7145], ["O", 0.3471, 0.1249, 0.8817], ["La", 0.3787, 0.3433, 0.9029], ["O", 0.1152, 0.7663, 0.6538], ["O", 0.1676, 0.3367, 0.8946], ["Sn", 0.396, 0.0137, 0.9276], ["O", 0.1422, 0.1758, 0.8348], ["Sn", 0.5409, 0.3281, 0.6964], ["O", 0.0112, 0.2342, 0.7264], ["Sn", 0.6578, 0.4809, 0.9021], ["O", 0.2599, 0.6072, 0.8785], ["O", 0.7866, 0.5361, 0.535], ["O", 0.1549, 0.659, 0.9896], ["O", 0.35, 0.9305, 0.6457], ["O", 0.9312, 0.4102, 0.6629], ["O", 0.2974, 0.5733, 0.7788], ["O", 0.2354, 0.463, 0.5233], ["O", 0.754, 0.2596, 0.4894], ["O", 0.8205, 0.4456, 0.8073], ["Sn", 0.0178, 0.7682, 0.5983], ["Sn", 0.8573, 0.6815, 0.9263], ["O", 0.4107, 0.2084, 0.67], ["O", 0.0596, 0.8656, 0.9599], ["O", 0.5951, 0.7444, 0.8643], ["Sn", 0.8266, 0.5128, 0.7003], ["O", 0.1168, 0.763, 0.545], ["O", 0.0387, 0.6778, 0.9131], ["O", 0.4408, 0.1839, 0.9592], ["O", 0.4747, 0.998, 0.7197], ["La", 0.7293, 0.162, 0.8858], ["O", 0.4357, 0.999, 0.4799], ["Sn", 0.4344, 0.8079, 0.6062], ["O", 0.119, 0.6085, 0.457], ["O", 0.6712, 0.751, 0.6934], ["O", 0.6299, 0.1607, 0.6982], ["O", 0.5903, 0.7008, 0.5851], ["Sn", 0.1217, 0.5101, 0.907], ["Sn", 0.1255, 0.848, 0.9022], ["O", 0.2426, 0.1717, 0.5762], ["Sn", 0.8936, 0.6093, 0.8197], ["Sn", 0.312, 0.3053, 0.5373], ["Sn", 0.6592, 0.375, 0.7936], ["Sn", 0.1889, 0.6555, 0.8205], ["La", 0.2095, 0.9796, 0.5282], ["O", 0.3535, 0.3687, 0.5975], ["O", 0.5933, 0.3424, 0.9402], ["O", 0.9752, 0.0731, 0.7891], ["La", 0.984, 0.3004, 0.7993], ["O", 0.097, 0.9419, 0.5955], ["O", 0.765, 0.5687, 0.6402], ["O", 0.311, 0.8518, 0.9068], ["O", 0.9196, 0.7037, 0.9971], ["O", 0.0168, 0.2115, 0.9526], ["Sn", 0.1689, 0.941, 0.6525], ["O", 0.1325, 0.8219, 0.8393], ["O", 0.5899, 0.4606, 0.4298], ["O", 0.8934, 0.6858, 0.707], ["O", 0.3797, 0.3812, 0.4558], ["O", 0.3919, 0.9081, 0.9876], ["O", 0.0619, 0.006, 0.4794], ["Sn", 0.5497, 0.683, 0.8026], ["Sn", 0.7114, 0.7491, 0.6331], ["Sn", 0.8889, 0.4635, 0.6043], ["O", 0.8687, 0.8781, 0.4553], ["O", 0.2481, 0.7921, 0.7316], ["O", 0.562, 0.9848, 0.906], ["Sn", 0.6257, 0.6098, 0.528], ["O", 0.5418, 0.4735, 0.5618], ["O", 0.2775, 0.7647, 0.4847], ["Sn", 0.0918, 0.3993, 0.7071], ["O", 0.5812, 0.893, 0.6322], ["O", 0.2315, 0.045, 0.9543], ["O", 0.1634, 0.5797, 0.7054], ["O", 0.9128, 0.2316, 0.869], ["Sn", 0.0704, 0.1785, 0.8934], ["O", 0.9246, 0.8499, 0.767], ["O", 0.528, 0.5021, 0.7979], ["O", 0.1762, 0.1106, 0.6725], ["O", 0.6851, 0.7395, 0.4898], ["O", 0.4823, 0.2339, 0.5362], ["O", 0.2, 0.3414, 0.7574], ["O", 0.9981, 0.4598, 0.9488], ["Sn", 0.3398, 0.6337, 0.7145], ["O", 0.6226, 0.1092, 0.4469], ["Sn", 0.2614, 0.2355, 0.6351], ["O", 0.9821, 0.3697, 0.5611], ["Sn", 0.4222, 0.7071, 0.8913], ["O", 0.8075, 0.5612, 0.8798], ["Sn", 0.9401, 0.9279, 0.8252], ["O", 0.184, 0.3772, 0.6561], ["O", 0.49, 0.5365, 0.8953], ["O", 0.8513, 0.8262, 0.6083], ["Sn", 0.3101, 0.137, 0.8201], ["O", 0.6391, 0.3484, 0.8595], ["O", 0.5588, 0.4039, 0.6396], ["O", 0.7918, 0.973, 0.9437], ["O", 0.7796, 0.9787, 0.8551], ["O", 0.3487, 0.66, 0.5756], ["Sn", 0.5122, 0.05, 0.66], ["Sn", 0.2285, 0.6362, 0.5267], ["O", 0.0553, 0.5266, 0.8443], ["Sn", 0.5984, 0.0943, 0.7593], ["O", 0.2406, 0.2108, 0.4892], ["Sn", 0.0649, 0.7367, 0.7205], ["O", 0.4574, 0.0371, 0.8011], ["O", 0.6859, 0.4202, 0.726], ["O", 0.5059, 0.2812, 0.7585], ["O", 0.0035, 0.5949, 0.5965], ["Sn", 0.7701, 0.8048, 0.7409], ["O", 0.6799, 0.9381, 0.767], ["Sn", 0.549, 0.0304, 0.5356], ["O", 0.2422, 0.0402, 0.7681], ["O", 0.5117, 0.7422, 0.9482]]}, "definitions": "The barrier for holes is the channel's valence edge less the insulator's, and that for electrons is the insulator's conduction edge less the channel's. By our own rule, the glass's valence edge passes over one filled level for every 20 anions, which in oxides usually puts it 0.2 to 0.7 eV under the highest, and with nitrogen can put it further. Its conduction edge passes over up to as many empty levels that are spread over fewer than ten atoms.", "run_times": ["r²SCAN and HSE06 on the channel's crystal in our DFT code (8 atoms): 40 s on 16 vCPUs (AMD EPYC).", "melt, quench and vibrations of the glass with PET-MAD, 6 runs (109 atoms): 833 to 1,962 s each on 4 vCPUs (AMD EPYC, Intel Xeon).", "r²SCAN relaxation of the glass in our DFT code, 6 runs (109 atoms): 320 to 971 s each on 16 vCPUs (Intel Xeon).", "levels of the glass in our DFT code, once with HSE06 and twice with dielectric-dependent PBE0, 6 runs (109 atoms): 353 to 1,019 s each on 16 vCPUs (AMD EPYC, Intel Xeon).", "melt and quench of the insulator on the channel with PET-MAD, 10 runs (228 atoms): 591 to 2,009 s each on 16 vCPUs (AMD EPYC, Intel Xeon).", "r²SCAN relaxation of the stack in our DFT code, 10 runs (228 atoms): 285 to 948 s each on 16 vCPUs (AMD EPYC, Intel Xeon)."]}